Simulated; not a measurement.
{"formula": "Ta3Ni2Si", "space_group": "Fd-3m", "property": "surface energy and work function", "of": {"face": "(1 1 0)", "terminations": ["Ni, with 2 Ta at 0.30 Å beneath it as cut", "Ta2Ni2Si, with Ni at 1.30 Å beneath it as cut"]}, "method": {"name": "r²SCAN on a slab", "program": "dft", "known_error": "In our r²SCAN tests, work functions were 0.2 eV too low on average and up to 0.7 (37 faces of 16 crystals), and five elements' mean surface energies within 21% of measurement; compounds' are untested."}, "notes": ["The slab has no spin, so any moment that Ni would take up at the face is left out.", "The surface stress is rough: in our test on one face of a metal, it went from 0.8 to 1.9 N/m with the mesh and the thickness.", "The cut breaks 22.9 Ta–Ta (2.88 to 3.19 Å), 13.7 Ta–Ni (2.66 to 2.72 Å), 9.2 Ni–Si (2.40 Å), 6.9 Ni–Ni (2.59 Å) and 6.9 Ta–Si (2.74 Å) bonds per nm², for the two new faces together.", "The slab's two sides differ, so its energy and stress are their means, and any pair of numbers is in the order of the terminations.", "The slab is bare and stoichiometric. A learned potential (PET-OMat) chose its cut and starting positions, from which r²SCAN relaxed it, with its middle held. A reconstruction may have been missed, and no other thickness was tried.", "The values leave out spin–orbit coupling."], "values": {"mean_surface_energy_J_per_m2": 2.78, "work_function_eV": [4.07, 4.27], "mean_tensile_surface_stress_averaged_over_directions_N_per_m": 2.5, "outer_atoms_move_out_from_slab_middle_A": [{"Ni": -0.31}, {"Ta": -0.2, "Ni": -0.09, "Si": -0.04}]}, "structure": {"origin_choice": 2, "cell": {"a": 11.115}, "sites": [["Ta", "48f", 0.4222, 0.125, 0.125], ["Ni", "32e", 0.2074, 0.2074, 0.2074], ["Si", "16c", 0, 0, 0]], "relaxed_in": "r²SCAN", "starting_structure": "a calculated one from the Materials Project", "slab": {"atoms": 72, "thickness_A": 11.8, "surface_cell": {"a": 7.86, "b": 11.12, "gamma": 90.0}}}, "ground_state": {"method": "r²SCAN", "program": "dft", "energy_above_hull_meV_per_atom": 84, "magnetic_order": "none"}, "notes_on_the_results": {"notes": ["Another cut of this face gives 2.86 J/m², as the mean of its two sides."]}, "run_times": {"this_property": ["The learned potential PET-OMat, first guess at the structure, which DFT may not use (24 atoms): 9 s on 4 vCPUs (AMD EPYC).", "The learned potential PET-OMat, screening and relaxations of candidate slabs, 4 runs: from 97 s to 4.0 min (both of those: at most 112 atoms, 1 face) on 16 vCPUs, summing to 11 min.", "r²SCAN relaxation in a fixed cell, 6 runs (cell with vacuum): from 35 s (48 atoms, 25 k-points, 5 steps) to 4.7 min (96 atoms, 15 k-points, 8 steps) on 16 vCPUs, summing to 12 min.", "r²SCAN single point, 11 runs: from 26 s (48 atoms, 49 k-points, cell with vacuum) to 5.4 min (96 atoms, 28 k-points, cell with vacuum) on 16 vCPUs, summing to 17 min.", "Together these used 11 vCPU-hours.", "These runs were for 6 cuts of its faces together."]}}